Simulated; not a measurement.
{"step": "Hf(NH)I4* → Hf(NH)I3* + I*", "face": "HfN(100)", "about": "Part of a network of reactions for the thermal atomic layer deposition of HfN on itself. The slab was cut from the crystal at rev-vdW-DF2's lattice (a = 4.529 Å), and is 6.9 Å thick, with its lowest 50% of atoms held and Hf and N outermost. In rev-vdW-DF2 it had the lowest surface energy of 6 endings with the film's own formula, of 6 low-index faces that aren't polar, each in its smallest cell. In rev-vdW-DF2's tests of this slab with Cl, CO and an adatom, a finer k-mesh than the energies' moved an energy of adsorption by up to 0.02 eV (1.1%), a wider cell (where the site was the same) by 0.01 eV (0.6%), and more held layers by 0.07 eV (3.0%), where the percentages are of those energies' mean size. Its low work function can bring the program's warning of density in the vacuum, but 7.5 Å more vacuum moved the energies of NH₃, NH₂ and Br by at most 0.001 eV (0.1% of their binding). Vibrations are taken on a rigid slab, so by the reduced mass the stretch of a bond to one of its N, other than H's, can be a quarter or more too low.", "method": "Plane-wave PAW DFT in our DFT code. rev-vdW-DF2 made the structures and vibrations, from starts that learned potentials proposed, and r²SCAN+rVV10, optB88-vdW and RPBE are single points on those structures. optB88-vdW is close kin to rev-vdW-DF2, so their agreement shows little, and RPBE has no dispersion, so it binds large fragments too weakly. A star marks what is adsorbed. Each fragment is alone in its cell on a clean face, where a film that grows is crowded and rough. Energies are electronic, with no zero-point energy unless they say so. The slab is Hf40N40, with its lowest 40 atoms held, in a cell of 1.03 nm² by 25 Å, with a dipole correction. Its k-mesh is 2×2 shifted for structures and 3×3 for energies, which are extrapolated from a Gaussian smearing of 0.2 eV. Each energy had a search for lower electronic states. rev-vdW-DF2's also tested for a magnet, and the other methods have spin only where it found one. Wavenumbers are with the slab held still, so by the reduced mass the stretch of a bond to one of its atoms is too low, by up to about half where that atom is much the lighter. Reactants and products are each at their lowest found, and apart, from runs that aren't among those timed here. Atoms count as bonded within 1.22 times the sum of their covalent radii plus 0.1 Å, and hollows of different stacking aren't told apart.", "search": "The learned potential PET-MAD began 18 scans and 40 guesses with the bonds half made, and refined the lowest, which it also tried at 24 other places. Another learned potential climbed from 32 copies of the lowest tops. DFT tried 3 of the lowest paths, and a lower one may exist. Moves between sites and conformers are taken to be faster than the step. One calculator jumped between all these structures, which is the likely cause of any warning on its trajectory's energy.", "known_errors": ["Against 15 barriers of small molecules on Ru, Rh, Ir and NiAl, derived from measurements (three are those of functionals that match molecular beams, one of them RPBE), the mean absolute error was 0.41 eV (46% of the mean size) in rev-vdW-DF2, 0.50 (55%) in r²SCAN+rVV10, 0.35 (39%) in optB88-vdW and 0.16 (18%) in RPBE. On average rev-vdW-DF2 put the 7 from the gas 0.56 eV (77%) too low, the 5 splittings on the surface 0.29 eV (31%) too low and the 3 recombinations 0.28 eV (22%) too high. In rev-vdW-DF2, 29 differences between them of over 0.2 eV (0.87 on average) were 58% off, and 86% had the right sign. So rev-vdW-DF2 missed our pass mark (0.2 eV and 25%, with differences under 50% off and 85% right in sign). RPBE met it. Trends between faces are barely tested. No measured case had a halogen, a precursor or a large ligand, or was on Mo or a silicide.", "In all 26 whole reactions that were checked against tabulated enthalpies (of metal halides, carbonyls and RuO₄), all four methods put the way from the gaseous precursor to the film too far uphill, by a mean 1.6 to 1.9 eV a molecule (47% to 57% of the mean size). Their spread doesn't show this error, and how it's shared among the steps is unknown.", "A random 162 steps were searched again on PET-MAD alone, about three times as hard and from another seed. In rev-vdW-DF2 its top was over 0.1 eV lower (about 14% of a typical barrier) in 24, and that much higher in 11. Only 10 of the lower ones were converged saddles that lead to the products, and those were at most 0.5 eV lower.", "As a test of the program alone, VASP made r²SCAN+rVV10 single points on the same structures for 1099 steps of smaller fragments without spin. Its barriers differed from our DFT code's by a mean 0.004 eV (0.6% of their mean size), and by at most 0.03."], "outcome": "The top is a saddle that was converged on DFT's forces, with a negative curvature along its mode. DFT relaxations from its two sides gave the structures before and after it. Those could stop at 0.05 eV/Å, so either may be a shelf and no true minimum.", "top_above_the_reactants_eV": {"rev-vdW-DF2": 0.33, "r²SCAN+rVV10": 0.33, "optB88-vdW": 0.3, "RPBE": 0.34, "range": "0.04 eV, 12% of their mean size (0.03 eV without RPBE)"}, "reaction_energy_eV": {"rev-vdW-DF2": -0.93, "r²SCAN+rVV10": -1.05, "optB88-vdW": -0.93, "RPBE": -0.89, "range": "0.16 eV, 17% of their mean size (0.12 eV without RPBE)", "signs": "agree"}, "rates": {"about": "By transition-state theory, at kT/h over the highest in free energy of the top and the two sides, with no tunnelling, diffusion or count of equivalent paths. Where two fragments meet, a constant is per site, and is to be multiplied by both coverages. The adsorbate's atoms vibrate harmonically on a rigid slab, with imaginary modes and those under 50 cm⁻¹ raised to that, which understates the entropy of what is loosely bound.", "°C": [200, 300, 400], "forward": {"rev-vdW-DF2_zero_point_change_to_the_top_eV": -0.01, "rev-vdW-DF2_prefactor_over_the_top_at_300_°C_per_s": "2.9e+12", "log10_rate_constant_per_s": {"rev-vdW-DF2": [9.0, 9.6, 10.0], "r²SCAN+rVV10": [9.0, 9.6, 10.0], "optB88-vdW": [9.4, 9.9, 10.3], "RPBE": [8.9, 9.5, 10.0], "range": [0.5, 0.4, 0.3], "range_without_RPBE": [0.4, 0.3, 0.3]}}, "backward": {"rev-vdW-DF2_zero_point_change_to_the_top_eV": 0.0, "rev-vdW-DF2_prefactor_over_the_top_at_300_°C_per_s": "2.4e+12", "log10_rate_constant_per_s": {"rev-vdW-DF2": [-1.0, 1.3, 3.0], "r²SCAN+rVV10": [-2.3, 0.2, 2.0], "optB88-vdW": [-0.7, 1.6, 3.2], "RPBE": [-0.7, 1.6, 3.2], "range": [1.6, 1.4, 1.2], "range_without_RPBE": [1.6, 1.4, 1.2]}}}, "in_rev-vdW-DF2": {"apart": {"Hf(NH)I4*": "Hf to 4 Hf and 1 N; I to 1 Hf (×3); N to 1 Hf", "Hf(NH)I3*": "Hf to 4 Hf and 1 N; I to 1 Hf (×3); N to 1 Hf", "I*": "I to 1 Hf"}, "along_the_path": {"before": {"eV_against_the_top_on_the_structures_mesh": -0.34, "parting_Hf1–I4_Å": 2.93, "bonded": "Hf to 4 Hf and 1 N; I to 1 Hf (×3); N to 1 Hf"}, "top": {"eV_against_the_top_on_the_structures_mesh": 0.0, "parting_Hf1–I4_Å": 4.38, "bonded": "Hf to 4 Hf and 1 N; I to 1 Hf (×3); N to 1 Hf"}, "after": {"eV_against_the_top_on_the_structures_mesh": -0.97, "parting_Hf1–I4_Å": 6.38, "bonded": "Hf to 4 Hf and 1 N; I to 1 Hf (×3); I to 2 Hf; N to 1 Hf"}}, "at_the_top": {"bonds_to_the_slab_Å": {"Hf1–N(s)": [2.3], "Hf1–Hf(s)": [3.15, 3.35, 3.43, 3.46], "I3–Hf(s)": [2.94], "I4–Hf(s)": [2.85], "I5–Hf(s)": [2.91], "N6–Hf(s)": [2.07]}, "own_bonds_Å": {"Hf1–I2": 2.75, "Hf1–I3": 2.87, "Hf1–I5": 3.1, "Hf1–N6": 1.99, "N6–H7": 1.02}, "bader_charge_e": -1.49, "bader_charges_e": {"Hf1": 1.84, "I2": -0.55, "I3": -0.55, "I4": -0.58, "I5": -0.6, "N6": -1.43, "H7": 0.38}, "work_function_eV": {"clean": 2.87, "with_it": 4.79}, "d_band_centre_of_the_bonded_atoms_when_clean_eV": 1.44, "largest_move_of_a_slab_atom_Å": 0.26, "wavenumbers_cm-1": "18i 21 32 35 41 48 53 73 90 96 100 120 124 142 177 182 484 515 604 640 3428", "structure_Å": "Hf1 0.00 0.00 2.43; I2 -0.55 -0.92 4.97; I3 1.41 2.45 2.87; I4 -3.16 -3.02 2.75; I5 2.75 -1.38 2.83; N6 -1.75 0.90 2.18; H7 -2.42 1.14 2.92; Hf(s) -1.89 1.01 0.11; Hf(s) 1.23 2.04 -0.04; Hf(s) 2.23 -1.05 -0.01; Hf(s) -0.88 -2.09 -0.03; N(s) 0.16 -0.01 0.14; Hf(s) -3.89 -3.06 -0.01"}}, "run_times": ["a search for a fragment's poses with the learned potential PET-MAD (87 atoms): 470 s on 16 vCPUs (AMD EPYC).", "a search for a step's saddles with the learned potential PET-MAD (87 atoms): 635 s on 16 vCPUs (AMD EPYC).", "rev-vdW-DF2 search for a saddle and its ends in our DFT code, with the learned potential PET-MAD choosing the steps (87 atoms): 1,411 s on 16 vCPUs (Intel Xeon).", "rev-vdW-DF2 relaxation of a slab in our DFT code (80 atoms): 41 s on 16 vCPUs (AMD EPYC).", "rev-vdW-DF2 single point on a slab in our DFT code, with a search for lower electronic states, 3 runs (80 to 87 atoms): 50 to 641 s each on 16 vCPUs (AMD EPYC, Intel Xeon).", "r²SCAN+rVV10 single point on a slab in our DFT code, with a search for lower electronic states, 2 runs (80 to 87 atoms): 185 to 407 s each on 16 vCPUs (AMD EPYC).", "optB88-vdW single point on a slab in our DFT code, with a search for lower electronic states, 2 runs (80 to 87 atoms): 68 to 96 s each on 16 vCPUs (AMD EPYC).", "RPBE single point on a slab in our DFT code, with a search for lower electronic states, 2 runs (80 to 87 atoms): 60 to 67 s each on 16 vCPUs (AMD EPYC).", "searches for saddles and their ends with a learned potential, and not DFT (87 atoms): 31 s on one shared H100.", "rev-vdW-DF2 force constants of an adsorbate by finite differences in our DFT code, 2 runs (87 atoms): 328 to 541 s each on 16 vCPUs (AMD EPYC, Intel Xeon)."]}